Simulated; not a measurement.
{"formula": "RbBaCrF6", "space_group": "Imma", "property": "magnetic ground state among collinear orders", "method": {"name": "r²SCAN+U (U = 1 eV on Cr)", "program": "dft", "known_error": "On oxides and halides with a U in our tests, it told rightly whether a magnet has a net moment or is an antiferromagnet in 158 of 184, missed measured ordered moments by 0.3 μB on average, and gave an order to 10 of 11 that really have none. Its competing phases and elements may have used any of our builds. Put on one zero, their energies agreed within 0.13 meV per atom in nine of ten, but about one magnetic run in fifty ended in another state."}, "notes": ["The moments are spins alone, and a site's is that within a sphere whose radius is about 0.4 of its atom's shortest bond.", "In our tests on five chlorides and bromides, the gap in r²SCAN with a U was up to 1.5 eV too narrow. We have tested no fluoride, whose gap may be several eV too narrow."], "caution": "Some of these results are doubtful; see the notes after them.", "structure": {"cell": {"a": 7.508, "b": 8.505, "c": 10.164}, "sites": [["Rb", "4e", 0, 0.25, 0.5878], ["Ba", "4a", 0, 0, 0], ["Cr", "4c", 0.25, 0.25, 0.25], ["F", "4e", 0, 0.25, 0.1895], ["F", "4e", 0, 0.25, 0.8643], ["F", "16j", 0.2056, 0.0932, 0.378]], "relaxed_in": "r²SCAN+U (U = 1 eV on Cr)", "starting_structure": "a calculated one from the Alexandria database"}, "values": {"magnetic_order": "ferromagnetic", "kind_of_order_is_decided_in_this_method": false, "net_moment_μB_per_formula_unit": 3.0, "magnetisation_T": 0.22, "site_moments_μB": {"Cr": 2.39}, "list_of_orders": [{"order": "spins opposed in none of the Cr–Cr pairs at 3.75 Å and all at 6.63 Å", "energy_meV_per_magnetic_atom": -0.1}, {"order": "spins opposed in none of the Cr–Cr pairs at 3.75 Å and half at 6.63 Å", "energy_meV_per_magnetic_atom": 0.0}, {"order": "parallel spins", "energy_meV_per_magnetic_atom": 0}, {"order": "spins opposed in half of the Cr–Cr pairs at 3.75 Å and half at 6.63 Å", "energy_meV_per_magnetic_atom": 0.4}, {"order": "spins opposed in all of the Cr–Cr pairs at 3.75 Å and all at 6.63 Å", "energy_meV_per_magnetic_atom": 0.6}]}, "ground_state": {"method": "r²SCAN+U", "program": "dft", "energy_above_hull_meV_per_atom": 54}, "notes_on_the_results": {"notes": ["By their coarse meshes of k-points, the list's energies can be several meV off.", "The lowest orders that were compared lie within 1 meV per magnetic atom of each other, so in this method the crystal would order only below about 10 K, if at all, unless other pairs of spins couple more strongly.", "The magnetic order is undecided, since the lowest states are too close to rank with confidence. One of them has opposed spins and no net moment, and the values are for another. The pairs that F bridges at over 140° are Cr–F–Cr at 3.75 Å (144°).", "No state is clearly lower than this one, of those found from eight collinear starts. The list's distances and energies, per Cr, are from rougher runs with fewer k-points, on the structure relaxed from parallel spins. With the full k-points, and relaxed only where that promised a gain, the best other state lies 0.1 meV per Cr lower. That is so slight that parallel spins are shown by convention. The gap depends on the order: in r²SCAN+U and on the same k-points, another state, with opposed spins and no net moment, has a gap that is 0.07 eV wider. In the rougher runs, an opposed order at +0.6 meV per Cr has a gap in r²SCAN+U that is 0.39 eV wider than parallel spins'. The list leaves out further states, from +0.6 up."]}}